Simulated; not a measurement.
{"formula": "Au2SiBi", "space_group": "R-3m", "property": "optical response and colour of a metal", "method": {"name": "r²SCAN", "program": "dft", "known_error": "In our tests on 21 metals, its reflectance near 633 nm missed the measured one by 4 percentage points in the median, but by 19 to 28 in copper, TiN and AuAl₂, and in an earlier test by 38 in VN."}, "notes": ["The spectrum is that of independent particles, without local fields or spin–orbit coupling. The free electrons' damping isn't calculated, but taken as 0.1 eV. The transitions between bands are smeared by 0.1 eV, and their lifetimes, which would smooth peaks and dips, are left out.", "A reflectance is a flat surface's at normal incidence, and the colour is that of its mirror reflection in daylight. They and ε are means over polarisations. The film is free-standing and has that mean ε, and the sunlight is AM1.5G. The sphere is far smaller than the wavelength, and a value for a range is a mean over photon energy. The dip is the lowest clear local minimum from 390 to 750 nm, and its place is only rough.", "r²SCAN puts the filled d bands of Au too high, so any transitions from them begin too low, in a true metal by some tenths of an eV.", "The lowest plasmon is taken as the first energy at which ε₁ rises through zero with an ε₂ under 2, or under 5 if that zero is sharp. The strongest peak of energy loss can lie far higher. Over 8 eV ε₁ often grazes zero, so the plasmon can be many eV wide, and another zero could have counted. Its energy hasn't been tested against measurement."], "structure": {"cell": {"a": 4.011, "c": 18.177}, "sites": [["Au", "6c", 0, 0, 0.2718], ["Si", "3a", 0, 0, 0], ["Bi", "3b", 0, 0, 0.5]], "relaxed_in": "r²SCAN", "starting_structure": "a calculated one from the Alexandria database"}, "values": {"unscreened_plasma_energy_of_free_electrons_eV": 8.21, "least_unscreened_plasma_energy_over_polarisations_eV": 7.77, "polarisation_of_plasmon_and_onset": "none, as they are those of the mean ε", "lowest_plasmon_eV": 10.04, "interband_onset_eV": null, "reflectance_percent": {"450 nm": 77, "550 nm": 76, "633 nm": 77, "650 nm": 77}, "permittivity_at_633_nm": {"ε1": -25, "ε2": 27}, "dip_in_reflectance": {"wavelength_nm": 520, "reflectance_percent": 75}, "interband_ε2": {"0.5 eV": 69, "0.75 eV": 48, "1 eV": 45, "1.25 eV": 43, "1.5 eV": 39, "2 eV": 25, "3 eV": 11, "5 eV": 3.5}, "plasmonic_quality_−ε1/ε2_at_633_nm": 0.92, "colour_CIELAB": {"L*": 90, "a*": 2, "b*": -1, "C*": 2}, "sunlight_absorbed_by_an_opaque_piece_percent": 21, "daylight_through_a_10_nm_film_percent": 14, "width_of_hyperbolic_range_eV": 0.0, "absorption_of_a_small_sphere_in_water_um2_per_um3": {"400 to 700 nm": 8.1, "700 to 1350 nm": 2.3}, "mean_interband_ε2_from_800_to_2500_nm": 47}, "ground_state": {"method": "r²SCAN", "program": "dft", "energy_above_hull_meV_per_atom": 94, "magnetic_order": "none"}, "notes_on_the_results": {"notes": ["The free electrons' plasma energy is 8.21 eV (8.4 across c and 7.8 along c). With the transitions between bands, the lowest plasmon lies at 10.04 eV, where the mean ε₁ rises through zero and ε₂, with the free electrons' part, is 1.5.", "The mean ε₂ of the transitions between bands is already over 1 at 0.3 eV, the lowest energy that is looked at, so no onset is given. A clear window, in which it stays under 1 just above the plasmon, is looked for only where the plasmon lies under 5 eV.", "At 633 nm, depending on the polarisation, it reflects 75% across c and 80% along c, a contrast of 5 points.", "The absorption of a small sphere of it in water has no strong, clear peak between 0.5 and 5 eV, but rises to 151 μm² per μm³ by 5 eV. The sphere's plasmon needs ε₁ near −3.5 and a small ε₂."]}, "run_times": {"this_property": ["r²SCAN single point with independent-particle optics (4 atoms, 864 k-points, 55 bands, k·p interpolation between the k-points): 70 s on 4 vCPUs (Intel Xeon)."]}}